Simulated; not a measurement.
{"formula": "Hf4CS5", "space_group": "C2/m", "property": "electric field gradients and quadrupole couplings", "method": {"name": "r²SCAN", "program": "dft", "known_error": "In our tests on 74 crystals, 83 quadrupole couplings of various elements lay typically 10% from the measured ones, and within 25% four times in five, though small ones can be far off."}, "notes": ["The gradients are for atoms at rest. Vzz is the tensor's principal value of largest size. A coupling is the size of eQVzz/h, for the isotope's tabulated quadrupole moment Q (Stone, IAEA, INDC(NDS)-0833, 2021). A site's number counts its element's sites in the structure's order.", "Spin–orbit coupling is left out, which can move the gradients at and beside Hf. In our tests it moved some heavy elements' by next to nothing, and Bi's in Bi₂Se₃ by over half."], "caution": "Some of these results are doubtful; see the notes after them.", "values": {"sites": {"Hf1": {"Vzz_1e21_V_per_m2": 9.25, "asymmetry": 0.43, "isotope": "177Hf", "quadrupole_coupling_size_MHz": 754, "highest_NQR_line_MHz": 158}, "Hf2": {"Vzz_1e21_V_per_m2": -4.96, "asymmetry": 0.32, "isotope": "177Hf", "quadrupole_coupling_size_MHz": 404, "highest_NQR_line_MHz": 85.8}, "C": {"Vzz_1e21_V_per_m2": -0.52, "asymmetry": 0.21}, "S1": {"Vzz_1e21_V_per_m2": -6.78, "asymmetry": 0.23, "Vzz_axis": "at 89° to its shortest bond (to Hf)", "isotope": "33S", "quadrupole_coupling_size_MHz": 11.4, "highest_NQR_line_MHz": 5.74}, "S2": {"Vzz_1e21_V_per_m2": 2.42, "asymmetry": 0.19, "Vzz_axis": "along a (towards a neighbouring Hf)", "isotope": "33S", "quadrupole_coupling_size_MHz": 4.06, "highest_NQR_line_MHz": 2.04}, "S3": {"Vzz_1e21_V_per_m2": 0.39, "asymmetry": 0.89, "Vzz_axis": "at 67° to its shortest bond (to Hf)", "isotope": "33S", "quadrupole_coupling_size_MHz": 0.65, "highest_NQR_line_MHz": 0.365}}}, "structure": {"cell": {"a": 15.496, "b": 3.505, "c": 7.095, "beta": 102.69}, "sites": [["Hf", "4i", 0.1531, 0, 0.0795], ["Hf", "4i", 0.4997, 0, 0.2269], ["C", "2a", 0, 0, 0], ["S", "2c", 0, 0, 0.5], ["S", "4i", 0.3305, 0, 0.1732], ["S", "4i", 0.3356, 0, 0.6665]], "relaxed_in": "r²SCAN", "starting_structure": "a calculated one from the Alexandria database"}, "ground_state": {"method": "r²SCAN", "program": "dft", "energy_above_hull_meV_per_atom": 41, "magnetic_order": "none"}, "notes_on_the_results": {"notes": ["By Löwdin's projections, S1's p orbital along the axis of Vzz holds 1.67 electrons, and the two across it 1.52 each on average; S2's p orbital along the axis of Vzz holds 1.52 electrons, and the two across it 1.55 each on average; S3's p orbital along the axis of Vzz holds 1.52 electrons, and the two across it 1.51 each on average. These counts move charge from anions to cations, so they compare only between sites with like neighbours, and to about 0.03 electron. In our tests an imbalance of under 0.2 electron followed the gradient poorly.", "At Hf1, Hf2 and C, a coarser mesh of k-points may change the gradient by up to a quarter, or by 0.04 × 10²¹ V/m² where it is small.", "Where the asymmetry is near 1, Vzz's sign and axis say little."]}, "run_times": {"this_property": ["r²SCAN single point with electric field gradients, 2 runs (10 atoms): 20 s (972 k-points) and 43 s (2,304 k-points) on 16 vCPUs (AMD EPYC).", "r²SCAN single point (10 atoms, 576 k-points): 20 s on 16 vCPUs (AMD EPYC).", "Together these used 22 vCPU-minutes."]}}